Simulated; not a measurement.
{"formula": "CuCrO2", "space_group": "R-3m", "property": "relaxed structure and ground state", "method": {"name": "PBEsol", "program": "dft", "in_general": "The crystal is relaxed with density functional theory in a plane-wave PAW code, using PBEsol, a GGA functional, with spin. DFT starts from a learned potential's guess (PET-MAD or PET-OMat) where that lies near the starting structure, and from the starting structure too where the guess goes far. A few collinear magnetic orders are tried wherever a moment survives, and the relaxation keeps the starting symmetry unless such an order lowers it. All this is at 0 K, for perfectly ordered crystals, without zero-point energy, spin–orbit coupling, a Hubbard U or long-range dispersion forces."}, "structure": {"cell": {"a": 2.895, "c": 17.256}, "sites": [["Cu", "3a", 0, 0, 0], ["Cr", "3b", 0, 0, 0.5], ["O", "6c", 0, 0, 0.1063]], "relaxed_in": "PBEsol", "starting_structure": "a measured one from the Crystallography Open Database", "before_relaxation": {"space_group": "R-3m", "cell": {"a": 2.973, "c": 17.1}, "sites": [["Cu", "3a", 0, 0, 0], ["Cr", "3b", 0, 0, 0.5], ["O", "6c", 0, 0, 0.1079]]}}, "values": {"volume_Å3_per_atom": 10.44, "density_g_per_cm3": 5.87, "formation_energy_eV_per_atom": -1.438, "band_gap_eV": 1.24, "least_direct_gap_eV": 1.45, "magnetic_order": "antiferromagnetic", "net_spin_moment_μB_per_formula_unit": 0.0, "largest_atomic_spin_moment_μB": 2.23}, "measured": ["Measured at an unlisted temperature: a = 2.973 Å and c = 17.100 Å (Zeitschrift für Kristallographie 211, 482, 1996; COD 8104066). The relaxed volume is 4.3% smaller. In the measured cell, the relaxed fractional coordinates put every atom within 0.03 Å of its measured place."], "notes_on_the_results": {"notes": ["Relaxed CuCrO₂: space group R-3m, 4 atoms in the primitive cell, 10.44 Å³ per atom, 5.87 g/cm³", "Neighbours: Cu has 2 O at 1.83 Å (180° apart) and 6 Cu at 2.90 Å. Cr has 6 O at 1.97 Å [CrO₆ octahedron, angles 85 to 95°]. O has 1 Cu at 1.83 Å and 3 Cr at 1.97 Å. The shortest Cr–Cr distance is 2.90 Å and Cu–Cr 3.33 Å.", "Formation energy: −1.438 eV per atom, from fcc Cu (space group Fm-3m), bcc Cr (space group Im-3m) and O₂ molecules.", "Magnetism: antiferromagnetic, with no net moment. Spins are opposed in 2/3 of the Cr–Cr pairs at 2.90 Å. The spins form (110) layers 1.4 Å apart, two up and two down. The moments within atomic spheres, whose radii are about 0.4 of each atom's shortest bond and so grow with it, are Cr ±2.23 μB.", "This is the lowest state found from ten collinear starts. On the structure relaxed from parallel spins, rougher runs with fewer k-points give the states these energies in meV per Cr, by the share of Cr–Cr pairs that are opposed: this order (2/3 at 2.96 Å, 1/3 at 5.13 Å, 1/3 at 5.89 Å and 2/3 at 5.93 Å), −36; 2/3 at 2.96 Å, 1/3 at 5.13 Å, half at 5.89 Å and 2/3 at 5.93 Å, −35; 2/3 at 2.96 Å, 1/3 at 5.13 Å, 2/3 at 5.89 Å and 2/3 at 5.93 Å, −35; 2/3 at 2.96 Å, 2/3 at 5.13 Å, 2/3 at 5.89 Å and none at 5.93 Å, −32; parallel, 0. With each relaxed and with the full k-points, this state lies 72 meV per Cr below parallel spins. The list leaves out further states, from −32 up.", "This order strains the crystal by up to 0.9% and shifts atoms by up to 0.05 Å, which is averaged out in the structure above.", "Band gap (PBEsol): 1.24 eV, indirect. The least direct gap is 1.45 eV. That is in the zone of the magnetic cell, which is 4 times as large as the crystal's primitive cell and folds its bands."]}, "run_times": {"this_calculation": ["PBEsol single point, 17 runs: from 1 s (4 atoms, 338 k-points, light settings) to 16 s (16 atoms, 108 k-points, spin-polarised, light settings) on 4 vCPUs, summing to 86 s.", "PBEsol single point, 4 runs (spin-polarised): from 11 s (16 atoms, 400 k-points, light settings) to 23 s (16 atoms, 400 k-points) on 16 vCPUs, summing to 62 s.", "PBEsol relaxation, 3 runs (spin-polarised): from 8 s (4 atoms, 400 k-points, 2 steps) to 23 s (8 atoms, 100 k-points, 7 steps) on 4 vCPUs, summing to 51 s.", "PBEsol relaxation, 2 runs (16 atoms, 60 k-points, spin-polarised): 24 s (7 steps) and 54 s (8 steps) on 16 vCPUs (AMD EPYC).", "PBEsol single point with band energies, 2 runs (16 atoms, 400 k-points, spin-polarised): 34 s (bands at 16 k-points) and 48 s (bands at 128 k-points) on 16 vCPUs.", "Together these used 68 vCPU-minutes."]}}